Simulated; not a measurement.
{"formula": "C15H18N4O3", "space_group": "P2_1", "property": "Bader charges", "method": {"name": "r²SCAN+rVV10, with Bader's analysis of the density", "program": "our DFT code", "known_error": "In our tests on over 100 crystals, our DFT code's and VASP's mean charges of an element differed by 0.01 e in the median, and by about 0.3 e at most, in perchlorates, where our DFT code's match a calculation with all the electrons."}, "notes": ["Sites are numbered by element in the order of the structure's list, and are given only where an element's atoms differ by 0.05 e or more.", "A Bader charge is not an oxidation state: in a salt it's usually smaller, and in an alloy it also counts how the atoms share the space.", "Our own script averages the atoms' charges, and gives any maximum of the density on a bond between two like atoms of a non-metal or metalloid to those atoms.", "The remaining notes are on the crystal's structure and ground state.", "In a crystal of molecules, the gap in r²SCAN+rVV10 was typically 35 to 45% narrower than by G₀W₀ in our tests."], "values": {"mean_charges_e": {"C": 0.3, "H": 0.05, "O": -1.19, "N": -0.44}, "charges_of_unlike_sites_e": {"C1": -0.01, "C2": 0.54, "C3": -0.03, "C4": -0.02, "C5": 0.02, "C6": 0.51, "C7": 0.35, "C8": -0.03, "C9": 0.46, "C10": 0.02, "C11": 0.44, "C12": 0.35, "C13": 0.37, "C14": 0.02, "C15": 1.53, "H1": 0.07, "H2": 0.03, "H3": 0.05, "H4": 0.06, "H5": 0.04, "H6": 0.04, "H7": 0.04, "H8": 0.02, "H9": 0.09, "H10": 0.02, "H11": 0.04, "H12": 0.07, "H13": 0.06, "H14": 0.07, "H15": 0.06, "H16": 0.03, "H17": 0.03, "H18": 0.01, "O1": -1.16, "O2": -1.16, "O3": -1.24, "N1": 0.04, "N2": -0.37, "N3": -0.17, "N4": -1.28}, "mean_basin_volumes_Å3": {"C": 8.3, "H": 6.4, "O": 15.6, "N": 13.4}}, "structure": {"cell": {"a": 7.496, "b": 9.212, "c": 10.155, "beta": 95.72}, "sites": [["C", "2a", 0.0058, 0, 0.0659], ["C", "2a", 0.049, 0.0584, 0.1914], ["C", "2a", 0.0607, 0.6642, 0.7595], ["C", "2a", 0.1426, 0.5504, 0.0137], ["C", "2a", 0.1815, 0.4999, 0.1542], ["C", "2a", 0.2115, 0.7121, 0.8396], ["C", "2a", 0.2396, 0.6296, 0.2405], ["C", "2a", 0.2522, 0.6583, 0.9685], ["C", "2a", 0.272, 0.083, 0.3747], ["C", "2a", 0.2511, 0.1897, 0.8872], ["C", "2a", 0.3024, 0.8642, 0.6671], ["C", "2a", 0.3005, 0.2915, 0.778], ["C", "2a", 0.4129, 0.7166, 0.0528], ["C", "2a", 0.4118, 0.1509, 0.9862], ["C", "2a", 0.4664, 0.238, 0.7164], ["H", "2a", 0.0287, 0.7092, 0.6618], ["H", "2a", 0.0634, 0.4488, 0.1887], ["H", "2a", 0.0935, 0.9189, 0.0293], ["H", "2a", 0.133, 0.7111, 0.2366], ["H", "2a", 0.1435, 0.2392, 0.9361], ["H", "2a", 0.1812, 0.0791, 0.4524], ["H", "2a", 0.1751, 0.9218, 0.6465], ["H", "2a", 0.1962, 0.0915, 0.8386], ["H", "2a", 0.2724, 0.5992, 0.3433], ["H", "2a", 0.2888, 0.4182, 0.1628], ["H", "2a", 0.2992, 0.1964, 0.3518], ["H", "2a", 0.3099, 0.7743, 0.5975], ["H", "2a", 0.327, 0.4014, 0.8179], ["H", "2a", 0.3965, 0.0283, 0.409], ["H", "2a", 0.4126, 0.9389, 0.6566], ["H", "2a", 0.3926, 0.1868, 0.0861], ["H", "2a", 0.4176, 0.8342, 0.037], ["H", "2a", 0.4289, 0.0333, 0.9897], ["O", "2a", 0.2006, 0.0065, 0.259], ["O", "2a", 0.326, 0.8146, 0.8009], ["O", "2a", 0.4725, 0.2357, 0.5959], ["N", "2a", 0.1286, 0.4423, 0.4893], ["N", "2a", 0.1451, 0.2948, 0.6786], ["N", "2a", 0.1496, 0.3737, 0.5825], ["N", "2a", 0.401, 0.6911, 0.1945]], "relaxed_in": "r²SCAN+rVV10", "starting_structure": "a measured one from the Crystallography Open Database"}, "ground_state": {"method": "r²SCAN+rVV10", "program": "our DFT code", "energy_above_hull_meV_per_atom": 256, "magnetic_order": "none"}, "notes_on_the_results": {"notes": ["The basins leave out 2% of the cell, where the density is under 0.001 electrons per bohr³."]}, "run_times": {"this_property": ["Our DFT code, r²SCAN+rVV10 single point with Bader charges (80 atoms, 60 k-points): 83 s on 16 vCPUs (Intel Xeon)."]}}